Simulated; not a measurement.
{"formula": "Hf3AgN", "space_group": "Cmcm", "property": "optical response and colour of a metal", "method": {"name": "r²SCAN", "program": "dft", "known_error": "In our tests on 21 metals, its reflectance near 633 nm missed the measured one by 4 percentage points in the median, but by 19 to 28 in copper, TiN and AuAl₂, and in an earlier test by 38 in VN."}, "notes": ["The spectrum is that of independent particles, without local fields or spin–orbit coupling. The free electrons' damping isn't calculated, but taken as 0.1 eV. The transitions between bands are smeared by 0.1 eV, and their lifetimes, which would smooth peaks and dips, are left out.", "A reflectance is a flat surface's at normal incidence, and the colour is that of its mirror reflection in daylight. They and ε are means over polarisations. The film is free-standing and has that mean ε, and the sunlight is AM1.5G. The sphere is far smaller than the wavelength, and a value for a range is a mean over photon energy. The dip is the lowest clear local minimum from 390 to 750 nm, and its place is only rough.", "r²SCAN puts the filled d bands of Ag too high, so any transitions from them begin too low, in a true metal by some tenths of an eV.", "The lowest plasmon is taken as the first energy at which ε₁ rises through zero with an ε₂ under 2, or under 5 if that zero is sharp. The strongest peak of energy loss can lie far higher. Over 8 eV ε₁ often grazes zero, so the plasmon can be many eV wide, and another zero could have counted. Its energy hasn't been tested against measurement."], "structure": {"cell": {"a": 3.298, "b": 11.473, "c": 8.948}, "sites": [["Hf", "4c", 0, 0.0435, 0.25], ["Hf", "8f", 0, 0.3742, 0.0454], ["Ag", "4c", 0, 0.7489, 0.25], ["N", "4a", 0, 0, 0]], "relaxed_in": "r²SCAN", "starting_structure": "a calculated one from the Open Quantum Materials Database"}, "values": {"unscreened_plasma_energy_of_free_electrons_eV": 3.31, "least_unscreened_plasma_energy_over_polarisations_eV": 2.59, "polarisation_of_plasmon_and_onset": "along a", "lowest_plasmon_eV": 15.35, "interband_onset_eV": null, "reflectance_percent": {"450 nm": 46, "550 nm": 54, "633 nm": 50, "650 nm": 50}, "permittivity_at_633_nm": {"ε1": 4.3, "ε2": 19}, "dip_in_reflectance": {"wavelength_nm": 690, "reflectance_percent": 50}, "interband_ε2": {"0.5 eV": 34, "0.75 eV": 24, "1 eV": 28, "1.25 eV": 23, "1.5 eV": 19, "2 eV": 19, "3 eV": 9.8, "5 eV": 6.6}, "colour_CIELAB": {"L*": 78, "a*": -5, "b*": 6, "C*": 8}, "sunlight_absorbed_by_an_opaque_piece_percent": 48, "daylight_through_a_10_nm_film_percent": 24, "width_of_hyperbolic_range_eV": 0.0, "absorption_of_a_small_sphere_in_water_um2_per_um3": {"400 to 700 nm": 18, "700 to 1350 nm": 5.8}, "mean_interband_ε2_from_800_to_2500_nm": 25}, "ground_state": {"method": "r²SCAN", "program": "dft", "energy_above_hull_meV_per_atom": 13, "magnetic_order": "none"}, "notes_on_the_results": {"notes": ["The free electrons' plasma energy is 3.31 eV (4.3 along a, 2.6 along b and 2.8 along c). The plasmon is given for light polarised along a, where the crystal conducts best. That polarisation's ε₁ first rises through zero at 1.37 eV, but with an ε₂ of 18 that is too damped to count as a plasmon. The lowest zero that is sharp, or has little loss, is the plasmon at 15.35 eV.", "For light polarised along a, the ε₂ of the transitions between bands is already over 1 at 0.3 eV, the lowest energy that is looked at, so no onset is given. A clear window, in which it stays under 1 just above the plasmon, is looked for only where the plasmon lies under 5 eV.", "At 633 nm, depending on the polarisation, it reflects 49% along a, 49% along b and 52% along c, a contrast of 2 points by the unrounded values.", "The absorption of a small sphere of it in water has no strong, clear peak between 0.5 and 5 eV, but rises to 44 μm² per μm³ by 5 eV. The sphere's plasmon needs ε₁ near −3.5 and a small ε₂.", "From 6.91 eV to 8 eV, the highest that is looked at, ε₁ is negative for one polarisation and positive for another, and that is the widest of several such stretches. But to count as hyperbolic it has to be larger in size than ε₂ in both, and no such range is 0.05 eV wide. Within that stretch it comes nearest at 7.50 eV, where ε is 1.1 + 5.8i along a, −1.1 + 6.1i along b and −0.21 + 6.0i along c."]}, "run_times": {"this_property": ["r²SCAN single point with independent-particle optics (10 atoms, 432 k-points, 216-point k-mesh for the optics, 185 bands, k·p interpolation between the k-points): 2.4 min on 4 vCPUs (AMD EPYC)."]}}